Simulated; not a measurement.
{"material": "Ce(111) on SnO₂(100) (rutile structure)", "family": "metal films on ceramics with which they would react", "design": {"metal": "Ce(111)", "substrate": "SnO2(100)"}, "method": "The DFT code. r²SCAN+rVV10 with PAW at 450 eV, with spin where the film is Fe, Co, Ni or Cr. A film of four planes (six for Ga, Sb and Bi) is strained to share a cell with the ceramic's slab, usually of up to 140 atoms. PET-MAD picks the best of 16 placings, and DFT relaxes the ceramic's upper half and the film's two nearest planes, with the rest of the film rigid. Barriers use the bulk's HSE06 band edges. Each material's crystal, surface energy and band edges were calculated once beforehand, and aren't among a design's timed runs.", "check_against_measurements": {"summary": "This method failed its check. On 45 pairs that would react, changes in the work of adhesion were 1.3 J/m² from those of liquid drops, mostly read at second hand, where 0.45 was allowed and predicting none gives 0.94. Under half of the large changes had the right sign. The drops' works were divided by 0.78, for temperature. A real drop lies on the products of its reaction, while this film lies on the unreacted crystal. The angle was not scored, and the height and any barrier are unchecked.", "properties": {}}, "no_result": "A structure did not settle.", "run_times": ["search of a film's placings with PET-MAD (112 atoms): 235 s on 16 vCPUs (AMD EPYC).", "r²SCAN+rVV10 relaxation of a slab, 12 runs (40 to 112 atoms): 3,100 to 7,281 s each on 16 vCPUs (AMD EPYC, Intel Xeon).", "r²SCAN+rVV10 relaxation of a slab (72 atoms): 71 s on 16 vCPUs (Intel Xeon)."]}